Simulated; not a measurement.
{"formula": "Li2Ca2P6O18·8H2O", "space_group": "P-1", "property": "orbital make-up of the electronic states", "method": {"name": "r²SCAN, with Löwdin's projections of the states", "program": "our DFT code", "known_error": "In our tests on 61 crystals, our DFT code and VASP agreed within 0.05 eV on a centre and 1 point on a share nine times in ten, but another choice of orbitals often changes a share by 10 to 60% of itself, and typically moves a centre by 0.1 eV, or by 0.3 for an early metal's d and 0.7 for a metal's p."}, "notes": ["Our DFT code projects the states on free atoms' orbitals, made orthogonal by Löwdin's method, and our own script averages over energy, so counts and shares are approximate.", "A shell's centre is the mean energy of the middle 80% of its filled states, over all its element's atoms, and its marks are the means around their 10% and 90% points. Its count includes its share of the bonds, so a formally empty shell has one too.", "What a shell has below the lowest energy that is counted, as in the 2s bands of N, O and F, is left out, so its count can be short.", "Energies are from the valence-band top, and states are counted down to −12 eV. A shell may have gaps between its marks, so its centre is a mean and needn't be a level. Weight in a distant band can pull a mark far out, and the centre too.", "The shares of the highest filled and the lowest empty state are means over any states that are degenerate with them. Those within 0.3 eV can differ, since a flatter band nearby can outweigh that state.", "The empty d shell of Ca is projected on for the shares, and not for the counts.", "The d shell of Ca is wide enough to take in part of the neighbours' states, so its weight in the filled states can be too high.", "The remaining notes are on the crystal's structure and ground state.", "The gap in r²SCAN is typically 20 to 30% too narrow, by our tests."], "caution": "Some of these results are doubtful; see the notes after them.", "values": {"filled_shells": {"H 1s": {"electrons_per_atom": 0.4, "centre_eV": -6.08, "lower_mark_eV": -6.9, "upper_mark_eV": -3.4}, "P 3p": {"electrons_per_atom": 1.1, "centre_eV": -5.31, "lower_mark_eV": -9.7, "upper_mark_eV": -1.6}, "O 2p": {"electrons_per_atom": 5.0, "centre_eV": -2.74, "lower_mark_eV": -6.7, "upper_mark_eV": -0.5}}, "shares_within_0.3_eV_of_the_valence_band_top_percent": {"O 2p": 97, "P 3p": 1, "the rest": 1}, "shares_within_0.3_eV_of_the_conduction_band_bottom_percent": {"H 1s": 20, "O 2p": 4, "P 3p": 1, "the rest": 74}, "shares_of_the_highest_filled_state_percent": {"O 2p": 98, "P 3p": 1, "the rest": 1}, "shares_of_the_lowest_empty_state_percent": {"H 1s": 20, "O 2p": 3, "P 3p": 1, "the rest": 76}}, "structure": {"cell": {"a": 7.218, "b": 7.586, "c": 10.172, "alpha": 85.73, "beta": 74.38, "gamma": 78.58}, "sites": [["Li", "1a", 0, 0, 0], ["Li", "1g", 0, 0.5, 0.5], ["Ca", "2i", 0.172, 0.193, 0.2403], ["H", "2i", 0.068, 0.2607, 0.7907], ["H", "2i", 0.0876, 0.6347, 0.0905], ["H", "2i", 0.1529, 0.3439, 0.9778], ["H", "2i", 0.1749, 0.178, 0.5522], ["H", "2i", 0.2981, 0.2957, 0.5956], ["H", "2i", 0.3064, 0.8613, 0.0921], ["H", "2i", 0.3499, 0.3858, 0.988], ["H", "2i", 0.359, 0.9815, 0.9651], ["P", "2i", 0.2554, 0.8041, 0.4857], ["P", "2i", 0.334, 0.8014, 0.7483], ["P", "2i", 0.4097, 0.5475, 0.2687], ["O", "2i", 0.02, 0.2622, 0.8903], ["O", "2i", 0.0997, 0.7042, 0.5627], ["O", "2i", 0.1214, 0.8561, 0.8148], ["O", "2i", 0.1649, 0.2794, 0.6081], ["O", "2i", 0.2045, 0.9711, 0.4075], ["O", "2i", 0.2146, 0.3886, 0.0413], ["O", "2i", 0.2446, 0.4492, 0.3259], ["O", "2i", 0.2672, 0.9827, 0.0553], ["O", "2i", 0.3765, 0.8487, 0.5867], ["O", "2i", 0.3823, 0.5851, 0.7512], ["O", "2i", 0.4164, 0.6566, 0.1407], ["O", "2i", 0.429, 0.667, 0.388], ["O", "2i", 0.4788, 0.8733, 0.7987]], "relaxed_in": "r²SCAN", "starting_structure": "a measured one from the Crystallography Open Database"}, "ground_state": {"method": "r²SCAN", "program": "our DFT code", "energy_above_hull_meV_per_atom": 28, "magnetic_order": "none"}, "notes_on_the_results": {"notes": ["The rest of the states lies in shells that aren't named, such as most elements' outer s, or in no orbital, as between the atoms. At the conduction-band bottom it is so large that the named shells are a poor description. Most metals' empty p shells aren't projected on, so their neighbours' counts and shares take in part of that weight."]}, "run_times": {"this_property": ["Our DFT code, r²SCAN single point with density of states, 2 runs (52 atoms, 48 k-points, 384-point k-mesh for the density of states): 2.2 min each on 16 vCPUs (AMD EPYC).", "Of these, the runs added for the analysis of the shells (methods run: r²SCAN) used 35 vCPU-minutes.", "Of these, the runs added for the analysis of the band edges (methods run: r²SCAN) used 35 vCPU-minutes.", "A calculation may also rest on runs that weren't added for it."]}}